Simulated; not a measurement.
{"material": "amorphous Si₅₀Y₃₂Al₁₈ oxide", "nominal_atomic_percent": {"Al": 6.55, "O": 63.64, "Si": 18.18, "Y": 11.64}, "how_its_cells_were_made": "The learned potential PET-MAD-S 1.6 cooled 6 melts of about 99 atoms (starting temperature 3900 to 4200 K) at 87 to 92 K/ps, with its pressure corrected to DFT's, to 45% of their starting temperature, and then to 300 K in a few ps. VASP, in r²SCAN+rVV10 without spin, then relaxed each glass's atoms and volume at 0 K. Springs kept the hot anions from pairing. So fast a quench leaves more disorder than a real glass has, and the composition may really crystallise or unmix.", "cell": "Number 4 of 6. One cell's values scatter about the glass's.", "atoms_in_the_cell": {"Al": 7, "O": 63, "Si": 18, "Y": 11}, "structure": {"method": "A learned potential's quench, last relaxed in r²SCAN+rVV10 by our DFT code.", "cubic_cell_side_angstrom": 10.906, "positions_angstrom": {"Al": [[3.89, 5.27, 4.62], [7.12, 2.12, 1.33], [5.62, 0.07, 8.78], [8.72, 8.25, 1.34], [0.08, 9.34, 0.55], [1.35, 1.35, 7.04], [7.89, 10.51, 5.41]], "O": [[2.9, 1.96, 6.75], [2.72, 3.56, 9.77], [0.78, 9.31, 9.72], [4.7, 7.38, 7.77], [4.89, 0.39, 10.35], [6.12, 7.61, 3.7], [1.67, 1.84, 3.35], [0.29, 1.62, 5.64], [7.34, 6.99, 8.58], [6.35, 5.7, 1.85], [3.37, 9.61, 0.33], [4.19, 9.81, 3.21], [0.18, 3.94, 10.24], [6.17, 9.29, 8.72], [6.94, 3.66, 0.25], [6.86, 1.27, 8.89], [9.29, 6.74, 1.91], [5.43, 5.8, 5.44], [10.69, 0.23, 0.66], [2.52, 5.89, 10.88], [4.67, 3.91, 3.81], [0.62, 10.37, 3.99], [2.45, 0.46, 9.37], [4.56, 7.71, 1.52], [8.96, 2.37, 7.9], [0.72, 2.57, 8.12], [1.23, 5.07, 8.03], [4.79, 0.3, 7.32], [0.32, 5.41, 5.67], [7.69, 2.8, 2.85], [9.17, 5.86, 10.06], [9.77, 9.37, 2.26], [6.76, 7.98, 6.28], [3.89, 9.06, 5.71], [1.08, 8.03, 1.17], [8.35, 10.65, 7.18], [0.25, 7.81, 3.94], [0.91, 10.57, 7.48], [2.97, 8.99, 8.33], [7.73, 0.34, 0.91], [9.16, 0.33, 9.49], [10.65, 4.51, 2.18], [5.6, 1.43, 1.92], [2.22, 7.19, 6.68], [2.87, 4.76, 5.94], [5.45, 5.99, 10.31], [6.28, 10.15, 4.87], [3.12, 6.46, 3.68], [10.1, 1.58, 3.24], [4.51, 4.03, 0.79], [2.23, 3.79, 1.54], [9.87, 7.34, 7.88], [9.44, 8.76, 10.71], [9.14, 2.26, 0.47], [8.77, 4.89, 7.77], [9.13, 3.63, 4.73], [8.1, 1.28, 4.95], [6.97, 8.38, 1.43], [5.53, 2.67, 6.29], [4.19, 0.82, 4.87], [9.13, 9.45, 4.82], [2.73, 1.24, 0.94], [7.88, 5.96, 4.8]], "Si": [[5.98, 7.25, 2.13], [0.52, 1.08, 4.13], [9.18, 0.64, 0.21], [3.0, 4.37, 0.27], [3.46, 8.16, 6.99], [5.86, 4.9, 0.49], [8.83, 6.33, 8.53], [1.8, 10.05, 8.73], [1.69, 5.64, 6.51], [4.7, 10.17, 4.71], [6.6, 6.88, 5.07], [3.3, 0.26, 10.75], [1.29, 3.78, 9.04], [8.78, 2.27, 3.91], [10.34, 9.19, 3.8], [4.4, 1.55, 6.37], [8.26, 0.99, 8.23], [6.27, 7.94, 7.84]], "Y": [[5.54, 10.23, 1.43], [0.03, 6.01, 0.64], [10.19, 3.68, 6.61], [9.82, 9.3, 8.47], [3.86, 7.5, 10.34], [9.92, 5.81, 3.8], [0.47, 2.57, 1.45], [6.54, 3.86, 4.88], [2.5, 8.21, 2.88], [8.74, 3.73, 9.76], [3.73, 2.34, 2.66]]}}, "density": {"method": "The volume that VASP's r²SCAN+rVV10 gave after the learned potential's quench.", "known_error": "It was 4% from the measured density (root mean square) in 45 oxide glasses and dense films.", "g_per_cm3": 3.43}, "thermal_conductivity": {"method": "Calculated by the harmonic theory of Allen and Feldman, in r²SCAN+rVV10 without spin, by our plane-wave PAW DFT code. That relaxed the cell's atoms again at its volume, to 0.003 eV/Å, and found its force constants by perturbation theory, at 500 eV and Γ. They were interpolated to 4×4×4 wavevectors, with the long-ranged forces of the Born charges. A mode's diffusivity sums its couplings to the others by the heat flux, and we gave that sum's delta function a Gaussian's standard deviation of 1.4 meV, which is four spacings of the lower half of the modes. The modes have Bose–Einstein statistics, and the structure is frozen at every temperature. Anharmonicity, the long free paths of sound waves, any electrons' heat and a film's interfaces are left out.", "known_error": "It usually reads low, and it failed its check on films. For about 55 bulk oxide glasses at room temperature, it gave a median 0.8 of the measured value, and 0.65 to 1.1 for eight in ten. About a quarter of those were measured as diffusivities, which we multiplied by our own heat capacities. For 19 oxide and nitride films the median was 0.8 too, but that range was 0.5 to 1.6, and it predicted the changes between one laboratory's films no better than assuming none. In–Zn and In–Ga–Zn oxides read 0.45 to 0.75, and no oxide of Hf or Zr could be checked. Other temperatures are nearly unchecked, and the cold values can be much lower still, as Si₃N₄'s was at 100 K.", "at_300_k_w_per_m_k": 0.804, "along_x_y_and_z_at_300_k_w_per_m_k": [0.809, 0.841, 0.763], "by_temperature_w_per_m_k": {"100 K": 0.417, "150 K": 0.568, "200 K": 0.673, "250 K": 0.748, "300 K": 0.804, "400 K": 0.88, "500 K": 0.926, "600 K": 0.956}}, "dielectric_response": {"method": "Perturbation theory in r²SCAN+rVV10 by our DFT code, on a shifted 2×2×2 mesh, with the ions' part from the harmonic modes at Γ. One soft mode can dominate that part in a cell.", "known_error": "These weren't themselves checked against measurements. In 356 oxide cells both constants were a median 2% above those of a method in VASP, whose static constant erred by about 25% against measured oxides. That one was 1.6 to 1.8 times too high for five of nine films with much La or Zr, and only 0.4 to 0.6 of the four highest measured constants, those of Nb₂O₅, SrTa₂O₆, LaLuO₃ and a bismuth borate.", "electronic_dielectric_constant": 2.83, "static_dielectric_constant": 9.31, "mean_born_charges_e": {"Al": 2.81, "O": -1.85, "Si": 3.2, "Y": 3.58}}, "run_times": ["r²SCAN+rVV10 relaxation, perturbation theory with a field and Allen–Feldman sums in our DFT code (99 atoms): 429 s on 16 vCPUs (AMD EPYC)."]}